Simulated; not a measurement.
{"formula": "Th3N4", "space_group": "R-3m", "property": "relaxed structure and ground state", "method": {"name": "RPBE", "program": "dft", "in_general": "The crystal is relaxed with density functional theory in a plane-wave PAW code, using RPBE, a GGA functional, with spin. DFT starts from a learned potential's guess (PET-MAD or PET-OMat) where that lies near the starting structure, and from the starting structure too where the guess goes far. A few collinear magnetic orders are tried wherever a moment survives, and the relaxation keeps the starting symmetry unless such an order lowers it. All this is at 0 K, for perfectly ordered crystals, without zero-point energy, spin–orbit coupling, a Hubbard U or long-range dispersion forces."}, "notes": ["Thorium has no stable isotope, so this crystal is radioactive."], "values": {"volume_Å3_per_atom": 17.36, "density_g_per_cm3": 10.28, "formation_energy_eV_per_atom": -1.44, "band_gap_eV": 1.53, "least_direct_gap_eV": 1.97, "magnetic_order": "none"}, "structure": {"cell": {"a": 3.893, "c": 27.773}, "sites": [["Th", "3a", 0, 0, 0], ["Th", "6c", 0, 0, 0.2216], ["N", "6c", 0, 0, 0.1326], ["N", "6c", 0, 0, 0.3768]], "relaxed_in": "RPBE", "starting_structure": "a measured one from the Crystallography Open Database", "before_relaxation": {"space_group": "R-3m", "cell": {"a": 3.875, "c": 27.39}, "sites": [["Th", "3a", 0, 0, 0], ["Th", "6c", 0, 0, 0.2221], ["N", "6c", 0, 0, 0.132], ["N", "6c", 0, 0, 0.3766]]}}, "measured": ["Measured at an unlisted temperature: a = 3.875 Å and c = 27.390 Å (Bowman and Arnold, Acta Crystallographica B 27, 243, 1971; COD 2107066). The relaxed volume is 2.3% larger. In the measured cell, the relaxed fractional coordinates put every atom within 0.02 Å of its measured place."], "notes_on_the_results": {"notes": ["Relaxed Th₃N₄: space group R-3m, 7 atoms in the primitive cell, 17.36 Å³ per atom, 10.28 g/cm³", "Neighbours: Th1 has 6 N at 2.55 Å and 12 Th (6 at 3.83 and 6 at 3.89 Å) [ThN₆ octahedron, angles 81 to 99°]. Th2 has 7 N (3 at 2.32, 1 at 2.47 and 3 at 2.94 Å) and 12 Th (3 at 3.79, 3 at 3.83 and 6 at 3.89 Å). N1 has 4 Th (3 at 2.32 and 1 at 2.47 Å). N2 has 6 Th (3 at 2.55 and 3 at 2.94 Å).", "Formation energy: −1.440 eV per atom, from fcc Th (space group Fm-3m) and N₂ molecules.", "Magnetism: no moments survive from a start with parallel spins.", "Band gap (RPBE): 1.53 eV, indirect, from a point near k = (0.31, 0.35, 0.81) to the zone-boundary point k = (0, 0.5, 1). The least direct gap is 1.97 eV, at a point near k = (0.28, 0.36, 1). Here k is in the reciprocal axes of the conventional cell."]}, "run_times": {"this_calculation": ["RPBE single point, 2 runs (7 atoms): 5 s (100 k-points, spin-polarised) and 9 s (432 k-points) on 4 vCPUs (AMD EPYC).", "RPBE relaxation (7 atoms, 100 k-points, 6 steps): 6 s on 4 vCPUs (AMD EPYC).", "RPBE single point with band energies, 3 runs (7 atoms, 100 k-points): from 5 s (bands at 19 k-points) to 10 s (bands at 61 k-points) on 4 vCPUs (AMD EPYC), summing to 21 s.", "Together these used 2.7 vCPU-minutes."]}}